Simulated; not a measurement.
{"formula": "La6SiSe2S3", "space_group": "C2/m", "property": "surface energy and work function", "of": {"face": "(0 0 1)", "termination": "half a plane of S, with La at 0.75 Å and Se at 1.35 Å beneath it as cut"}, "method": {"name": "r²SCAN+rVV10 on a slab", "program": "dft", "known_error": "In our r²SCAN tests, work functions were 0.2 eV too low on average and up to 0.7 (37 faces of 16 crystals), and five elements' mean surface energies within 21% of measurement; compounds' are untested."}, "notes": ["The surface stress is rough: in our test on one face of a metal, it went from 0.8 to 1.9 N/m with the mesh and the thickness.", "The cut leaves half of one plane on each side, and a face that ends in a whole plane can have very different values.", "The slab is bare and stoichiometric. A learned potential (PET-OMat) chose its cut and starting positions, from which r²SCAN+rVV10 relaxed it. A reconstruction may have been missed, and no other thickness was tried."], "values": {"surface_energy_J_per_m2": 1.25, "work_function_eV": 3.26, "tensile_surface_stress_averaged_over_directions_N_per_m": 0.3, "outer_atoms_move_out_from_slab_middle_A": {"S": -0.11}}, "structure": {"cell": {"a": 18.486, "b": 4.255, "c": 8.48, "beta": 102.97}, "sites": [["La", "4i", 0.1619, 0, 0.5907], ["La", "4i", 0.1652, 0, 0.0738], ["La", "4i", 0.4983, 0, 0.248], ["Si", "2a", 0, 0, 0], ["Se", "4i", 0.3309, 0, 0.6631], ["S", "2c", 0, 0, 0.5], ["S", "4i", 0.3324, 0, 0.1683]], "relaxed_in": "r²SCAN+rVV10", "starting_structure": "a calculated one from the Alexandria database", "slab": {"atoms": 48, "thickness_A": 16.5, "surface_cell": {"a": 4.25, "b": 18.49, "gamma": 90.0}}}, "ground_state": {"method": "r²SCAN+rVV10", "program": "dft", "energy_above_hull_meV_per_atom": 18, "magnetic_order": "none"}, "notes_on_the_results": {"notes": ["The cut breaks 10.2 La–Se (3.05 Å) and 7.6 La–S (2.92 to 3.01 Å) bonds per nm², for the two new faces together.", "Another cut of this face gives 1.24 J/m², as the mean of its two sides.", "Another cut of this face gives 1.26 J/m², as the mean of its two sides."]}, "run_times": {"this_property": ["The learned potential PET-OMat, first guess at the structure, which DFT may not use (12 atoms): 7 s on 4 vCPUs (AMD EPYC).", "The learned potential PET-OMat, screening and relaxations of candidate slabs, 3 runs (at most 112 atoms): from 33 s (1 face) to 3.0 min (17 faces) on 16 vCPUs (AMD EPYC), summing to 4.2 min.", "r²SCAN+rVV10 relaxation in a fixed cell, 5 runs (cell with vacuum): from 53 s (48 atoms, 12 k-points, 4 steps) to 84 s (24 atoms, 36 k-points, 5 steps) on 16 vCPUs, summing to 5.6 min.", "r²SCAN+rVV10 single point, 9 runs: from 27 s (24 atoms, 91 k-points, cell with vacuum) to 92 s (24 atoms, 78 k-points, cell with vacuum) on 16 vCPUs (AMD EPYC), summing to 7.3 min.", "Together these used 4.6 vCPU-hours.", "These runs were for 5 cuts of its faces together."]}}